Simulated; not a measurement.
{"formula": "C18H20N4O6", "space_group": "P-1", "property": "electric field gradients and quadrupole couplings", "method": {"name": "r²SCAN+rVV10", "program": "dft", "known_error": "In our tests on 74 crystals, 83 quadrupole couplings of various elements lay typically 10% from the measured ones, and within 25% four times in five, though small ones can be far off."}, "notes": ["The gradients are for atoms at rest. Vzz is the tensor's principal value of largest size. A coupling is the size of eQVzz/h, for the isotope's tabulated quadrupole moment Q (Stone, IAEA, INDC(NDS)-0833, 2021). A site's number counts its element's sites in the structure's order.", "Our tests had no ²H, and no ¹⁴N in a molecule. Where water or a CH₃, NH₃ or NH₄ group turns, a measured coupling is an average, and can be far smaller.", "The remaining notes are on the crystal's structure and ground state.", "In a crystal of molecules, the gap in r²SCAN+rVV10 was typically 35 to 45% narrower than by G₀W₀ in our tests."], "caution": "Some of these results are doubtful; see the notes after them.", "structure": {"cell": {"a": 4.897, "b": 8.314, "c": 11.234, "alpha": 112.18, "beta": 90.05, "gamma": 96.09}, "sites": [["C", "2i", 0.0101, 0.4232, 0.2867], ["C", "2i", 0.0166, 0.4098, 0.8366], ["C", "2i", 0.032, 0.7937, 0.6095], ["C", "2i", 0.0793, 0.0638, 0.9903], ["C", "2i", 0.2305, 0.9465, 0.6128], ["C", "2i", 0.2225, 0.696, 0.2209], ["C", "2i", 0.2542, 0.5225, 0.349], ["C", "2i", 0.328, 0.1528, 0.073], ["C", "2i", 0.359, 0.6594, 0.315], ["H", "2i", 0.0274, 0.1053, 0.9134], ["H", "2i", 0.1349, 0.3895, 0.9106], ["H", "2i", 0.1995, 0.0598, 0.6995], ["H", "2i", 0.1915, 0.9788, 0.5296], ["H", "2i", 0.3019, 0.7718, 0.7396], ["H", "2i", 0.3005, 0.8027, 0.1925], ["H", "2i", 0.3546, 0.4917, 0.4219], ["H", "2i", 0.3806, 0.6519, 0.8879], ["H", "2i", 0.4431, 0.9197, 0.6161], ["H", "2i", 0.4526, 0.2634, 0.6362], ["O", "2i", 0.1857, 0.2523, 0.454], ["O", "2i", 0.4092, 0.1047, 0.1565], ["O", "2i", 0.4476, 0.2849, 0.0486], ["N", "2i", 0.121, 0.7145, 0.6872], ["N", "2i", 0.1199, 0.5438, 0.8056]], "relaxed_in": "r²SCAN+rVV10", "starting_structure": "a measured one from the Crystallography Open Database"}, "values": {"sites": {"C1": {"Vzz_1e21_V_per_m2": -2.38, "asymmetry": 0.64}, "C2": {"Vzz_1e21_V_per_m2": 2.94, "asymmetry": 0.83}, "C3": {"Vzz_1e21_V_per_m2": 3.64, "asymmetry": 0.68}, "C4": {"Vzz_1e21_V_per_m2": 3.34, "asymmetry": 0.5}, "C5": {"Vzz_1e21_V_per_m2": 0.87, "asymmetry": 0.99}, "C6": {"Vzz_1e21_V_per_m2": 2.56, "asymmetry": 0.05}, "C7": {"Vzz_1e21_V_per_m2": 2.49, "asymmetry": 0.49}, "C8": {"Vzz_1e21_V_per_m2": 3.58, "asymmetry": 0.7}, "C9": {"Vzz_1e21_V_per_m2": 4.15, "asymmetry": 0.04}, "H1": {"Vzz_1e21_V_per_m2": 2.88, "asymmetry": 0.03, "isotope": "2H", "quadrupole_coupling_size_MHz": 0.199, "highest_NQR_line_MHz": 0.151}, "H2": {"Vzz_1e21_V_per_m2": 2.71, "asymmetry": 0.09, "isotope": "2H", "quadrupole_coupling_size_MHz": 0.188, "highest_NQR_line_MHz": 0.145}, "H3": {"Vzz_1e21_V_per_m2": 2.8, "asymmetry": 0.04, "isotope": "2H", "quadrupole_coupling_size_MHz": 0.193, "highest_NQR_line_MHz": 0.147}, "H4": {"Vzz_1e21_V_per_m2": 2.82, "asymmetry": 0.03, "isotope": "2H", "quadrupole_coupling_size_MHz": 0.195, "highest_NQR_line_MHz": 0.148}, "H5": {"Vzz_1e21_V_per_m2": 2.74, "asymmetry": 0.25, "isotope": "2H", "quadrupole_coupling_size_MHz": 0.189, "highest_NQR_line_MHz": 0.154}, "H6": {"Vzz_1e21_V_per_m2": 2.81, "asymmetry": 0.08, "isotope": "2H", "quadrupole_coupling_size_MHz": 0.194, "highest_NQR_line_MHz": 0.15}, "H7": {"Vzz_1e21_V_per_m2": 2.91, "asymmetry": 0.04, "isotope": "2H", "quadrupole_coupling_size_MHz": 0.201, "highest_NQR_line_MHz": 0.153}, "H8": {"Vzz_1e21_V_per_m2": 1.29, "asymmetry": 0.29, "isotope": "2H", "quadrupole_coupling_size_MHz": 0.089, "highest_NQR_line_MHz": 0.073}, "H9": {"Vzz_1e21_V_per_m2": 2.69, "asymmetry": 0.05, "isotope": "2H", "quadrupole_coupling_size_MHz": 0.186, "highest_NQR_line_MHz": 0.142}, "H10": {"Vzz_1e21_V_per_m2": 2.8, "asymmetry": 0.03, "isotope": "2H", "quadrupole_coupling_size_MHz": 0.194, "highest_NQR_line_MHz": 0.146}, "O1": {"Vzz_1e21_V_per_m2": -15.8, "asymmetry": 0.09, "isotope": "17O", "quadrupole_coupling_size_MHz": 9.79, "highest_NQR_line_MHz": 2.93}, "O2": {"Vzz_1e21_V_per_m2": -13.7, "asymmetry": 0.25, "isotope": "17O", "quadrupole_coupling_size_MHz": 8.47, "highest_NQR_line_MHz": 2.51}, "O3": {"Vzz_1e21_V_per_m2": 11.6, "asymmetry": 0.06, "isotope": "17O", "quadrupole_coupling_size_MHz": 7.19, "highest_NQR_line_MHz": 2.16}, "N1": {"Vzz_1e21_V_per_m2": -6.25, "asymmetry": 0.54, "Vzz_axis": "at 88° to the line to its nearest atom, an H", "isotope": "14N", "quadrupole_coupling_size_MHz": 3.09, "highest_NQR_line_MHz": 2.73}, "N2": {"Vzz_1e21_V_per_m2": -6.71, "asymmetry": 0.16, "Vzz_axis": "at 57° to its shortest bond (to C)", "isotope": "14N", "quadrupole_coupling_size_MHz": 3.32, "highest_NQR_line_MHz": 2.62}}}, "ground_state": {"method": "r²SCAN+rVV10", "program": "dft", "energy_above_hull_meV_per_atom": 176, "magnetic_order": "none"}, "notes_on_the_results": {"notes": ["By Löwdin's projections, N1's p orbital along the axis of Vzz holds 1.57 electrons, and the two across it 1.25 each on average; N2's p orbital along the axis of Vzz holds 1.52 electrons, and the two across it 1.21 each on average. These counts move charge from anions to cations, so they compare only between sites with like neighbours, and to about 0.03 electron. In our tests such counts followed large changes of a gradient, but not always those of about 10%.", "Where the asymmetry is near 1, Vzz's sign and axis say little."]}, "run_times": {"this_property": ["r²SCAN+rVV10 single point with electric field gradients (48 atoms, 96 k-points): 20 s on 16 vCPUs (AMD EPYC).", "r²SCAN+rVV10 single point (48 atoms, 96 k-points): 30 s on 16 vCPUs (Intel Xeon).", "Together these used 13 vCPU-minutes."]}}